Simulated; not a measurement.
{"material": "amorphous La₃₈Zr₂₅Al₁₉Hf₁₈ oxynitride with 34% N", "family": "amorphous high-κ oxides", "design": {"base": "La", "second": "Zr", "second_percent": 25, "third": "Hf", "third_percent": 18, "fourth": "Al", "fourth_percent": 19, "nitrogen": 34}, "nominal_atomic_percent": {"Al": 7.71, "Hf": 7.3, "La": 15.41, "N": 20.21, "O": 39.23, "Zr": 10.14}, "method": "One cell of this glass, which learned potentials quenched from the melt and DFT then relaxed. One cell's values scatter about the glass's. Springs kept the hot anions from pairing. So fast a quench leaves more disorder than a real glass has, and the composition may really crystallise or unmix. VASP then calculated the cells in r²SCAN+rVV10 at one k-point, without spin. A cell counts as relaxed if no force is over 0.15 eV/Å. A learned potential proposes how the ions follow a strain or a field, and directions in which it slides are pinned. That can leave one cell's modulus a fifth too high. The moduli are Voigt's averages, an upper bound. Neighbours are counted within 1.32 times the cation's usual distance to its three nearest anions, and their means are over the cations. The mean bond length averages each kind of bond's median. The formation energy is from the elements' crystals and molecules, whose runs had their own cutoff and k-meshes, with no correction. The electrons' responses are plain r²SCAN's. The spectrum is of independent electrons on a finer mesh, with the empty bands raised by HSE06's shift. Tauc's line is fitted where α is 30,000 to 200,000 per cm, and no gap is given where it ends well below the cells' lowest transitions. The index is at 633 nm, from ε∞ in a finite field, with that spectrum's dispersion.", "check_against_measurements": {"summary": "Against measurements on dense films and bulk glasses of oxides and oxynitrides, this method's mean error, and its root-mean-square error in a change, were: density 1% low and 5% (45 cases); Young's modulus 18% low and 21% (29 cases); index 1% high and 3% (34 cases); dielectric constant κ 3% low and 37% (76 cases); Tauc gap 13% low and 23% (31 cases, and 1 with no value). Over amorphous materials of all sorts, they were 1% high and 2% for 50 bond lengths, and 1% high and 13% for 53 coordination numbers. No formation energy or thermal conductivity was compared.", "properties": {"density": {"bar": "met", "least_change_taken_as_resolved": "12%"}, "Young's modulus": {"bar": "missed, with an error in a change of 21% (23% among films), against a bar of 11% and 64% for predicting no change", "least_change_taken_as_resolved": "26%"}, "refractive index": {"bar": "missed, with an error in a change of 4.1% among films, against a bar of 3.5% and 19% for predicting no change", "least_change_taken_as_resolved": "7%"}, "dielectric constant κ": {"bar": "missed, with an error in a change of 37% (45% among films), against a bar of 15% and 90% for predicting no change", "least_change_taken_as_resolved": "57%"}, "Tauc gap": {"bar": "missed, with an error in a change of 23%, against a bar of 9% and 39% for predicting no change", "least_change_taken_as_resolved": "26%"}, "mean bond length": {"bar": "missed, with an error in a change of 2.7% among films, against a bar of 2% and 22% for predicting no change", "least_change_taken_as_resolved": "4%"}, "mean coordination number": {"bar": "missed, with an error in a change of 13% (15% among films), against a bar of 10% and 69% for predicting no change", "least_change_taken_as_resolved": "17%"}}}, "known_limit": "In the comparison with measurements, five of nine films with much La or Zr had a calculated κ of 1.6 to 1.8 times the measured one, though two of LaLuO₃ had a third too little. So a rise in κ that comes from adding either may not be real.", "atoms_in_the_cell": {"Al": 8, "Hf": 7, "La": 16, "N": 20, "O": 40, "Zr": 10}, "density_g_per_cm3": 6.111, "youngs_modulus_gpa": 106.969, "mean_coordination": 5.585, "mean_bond_length_angstrom": 2.254, "formation_energy_ev_per_atom": -2.895, "bulk_modulus_gpa": 104.033, "shear_modulus_gpa": 40.255, "failures": [], "structure_from_the_learned_potential": {"cubic_cell_side_angstrom": 11.474, "positions_angstrom": {"Al": [[9.69, 10.485, 2.847], [4.474, 7.18, 8.426], [8.806, 1.74, 2.805], [4.924, 10.781, 0.039], [1.907, 5.148, 1.173], [9.306, 10.694, 8.922], [9.556, 6.639, 6.014], [10.767, 8.158, 1.012]], "Hf": [[1.601, 5.077, 9.179], [10.258, 3.287, 8.576], [0.842, 0.469, 8.214], [6.14, 6.231, 5.42], [7.883, 10.394, 0.516], [6.79, 8.057, 10.158], [10.171, 4.866, 0.175]], "La": [[4.842, 1.722, 2.141], [3.273, 11.327, 4.822], [6.801, 1.179, 6.253], [8.46, 7.444, 2.958], [1.056, 8.47, 7.055], [4.573, 10.701, 8.436], [4.622, 4.924, 10.941], [2.427, 8.217, 10.476], [10.491, 0.199, 5.518], [6.93, 1.967, 10.035], [4.961, 8.135, 1.758], [8.664, 3.877, 5.163], [7.718, 9.187, 6.688], [1.527, 10.581, 1.822], [9.999, 7.093, 9.12], [4.202, 3.628, 7.354]], "N": [[6.168, 10.346, 10.206], [11.417, 1.8, 9.411], [11.293, 11.1, 3.438], [0.946, 1.227, 0.571], [11.076, 4.812, 9.638], [2.435, 0.091, 9.284], [9.027, 0.07, 10.559], [5.885, 10.773, 1.576], [6.369, 4.436, 6.311], [0.201, 4.607, 1.497], [4.268, 6.483, 4.666], [5.521, 0.649, 4.223], [9.417, 9.283, 1.478], [5.129, 5.457, 1.881], [2.261, 6.219, 2.709], [8.321, 0.137, 2.173], [2.811, 3.578, 1.696], [4.907, 7.314, 10.26], [7.814, 6.313, 9.663], [1.421, 0.988, 6.264]], "O": [[7.093, 8.305, 0.609], [8.23, 3.065, 8.268], [4.263, 0.987, 11.36], [3.57, 9.698, 0.32], [2.596, 9.286, 5.668], [0.446, 3.618, 4.03], [1.04, 7.022, 8.806], [1.638, 4.031, 7.447], [9.986, 5.738, 4.585], [9.223, 5.399, 7.229], [11.026, 10.39, 8.247], [6.378, 8.637, 3.529], [5.887, 10.523, 6.51], [1.045, 6.933, 5.115], [8.513, 9.07, 9.036], [10.189, 2.278, 1.825], [8.606, 5.426, 1.364], [2.599, 1.071, 2.948], [3.211, 9.305, 3.089], [5.961, 7.155, 7.397], [5.371, 1.507, 7.989], [6.214, 3.176, 0.467], [3.154, 3.524, 5.033], [7.466, 2.896, 3.007], [10.393, 6.863, 11.376], [2.824, 3.433, 9.851], [8.699, 10.062, 4.401], [9.307, 3.103, 10.765], [10.218, 8.025, 6.774], [5.841, 3.967, 9.193], [2.296, 5.849, 11.088], [8.602, 11.372, 7.395], [10.896, 7.313, 2.577], [8.967, 1.635, 4.616], [7.183, 5.475, 3.801], [3.577, 5.662, 8.406], [0.717, 8.927, 0.399], [10.675, 2.89, 6.592], [7.982, 7.242, 5.472], [3.384, 8.572, 8.251]], "Zr": [[2.738, 7.744, 4.297], [6.737, 10.67, 3.423], [2.422, 1.62, 10.646], [10.4, 1.441, 11.306], [3.725, 4.883, 3.331], [1.223, 2.997, 5.81], [1.04, 2.537, 2.233], [0.271, 5.756, 3.469], [7.31, 4.985, 8.23], [6.957, 4.499, 1.93]]}}, "structure_relaxed_by_dft": {"cubic_cell_side_angstrom": 11.447, "positions_angstrom": {"Al": [[9.651, 10.429, 2.863], [4.453, 7.174, 8.407], [8.778, 1.728, 2.809], [4.897, 10.769, 0.019], [1.911, 5.16, 1.16], [9.276, 10.666, 8.904], [9.546, 6.617, 6.001], [10.739, 8.153, 1.007]], "Hf": [[1.605, 5.086, 9.154], [10.246, 3.259, 8.585], [0.843, 0.483, 8.217], [6.122, 6.238, 5.429], [7.864, 10.36, 0.507], [6.774, 8.022, 10.112], [10.165, 4.87, 0.166]], "La": [[4.831, 1.752, 2.13], [3.273, 11.331, 4.842], [6.815, 1.184, 6.222], [8.428, 7.402, 2.946], [1.036, 8.483, 7.023], [4.541, 10.656, 8.347], [4.609, 4.885, 10.918], [2.406, 8.23, 10.446], [10.487, 0.173, 5.52], [6.874, 1.895, 9.991], [4.926, 8.098, 1.735], [8.65, 3.865, 5.153], [7.705, 9.16, 6.646], [1.535, 10.56, 1.848], [9.975, 7.064, 9.082], [4.173, 3.599, 7.351]], "N": [[6.129, 10.351, 10.141], [11.438, 1.811, 9.449], [11.262, 10.994, 3.483], [0.937, 1.228, 0.609], [11.058, 4.812, 9.617], [2.443, 0.082, 9.273], [8.981, 0.087, 10.529], [5.88, 10.748, 1.547], [6.352, 4.448, 6.338], [0.218, 4.602, 1.492], [4.255, 6.453, 4.658], [5.523, 0.683, 4.171], [9.372, 9.252, 1.476], [5.145, 5.444, 1.865], [2.277, 6.239, 2.69], [8.316, 0.124, 2.17], [2.833, 3.592, 1.657], [4.883, 7.3, 10.247], [7.799, 6.272, 9.646], [1.46, 0.976, 6.268]], "O": [[7.076, 8.273, 0.582], [8.218, 2.999, 8.235], [4.243, 1.0, 11.339], [3.54, 9.699, 0.33], [2.616, 9.28, 5.673], [0.418, 3.612, 4.033], [1.024, 7.02, 8.77], [1.629, 4.031, 7.426], [9.957, 5.726, 4.56], [9.226, 5.366, 7.218], [10.998, 10.375, 8.244], [6.354, 8.58, 3.5], [5.882, 10.513, 6.413], [1.041, 6.925, 5.109], [8.477, 9.048, 9.032], [10.15, 2.291, 1.838], [8.608, 5.431, 1.378], [2.557, 1.105, 2.975], [3.217, 9.304, 3.093], [5.925, 7.249, 7.368], [5.332, 1.484, 7.924], [6.245, 3.132, 0.467], [3.164, 3.5, 5.009], [7.445, 2.886, 3.032], [10.39, 6.863, 11.336], [2.82, 3.427, 9.812], [8.638, 10.02, 4.393], [9.315, 3.104, 10.722], [10.17, 8.025, 6.755], [5.822, 3.911, 9.183], [2.297, 5.857, 11.049], [8.584, 11.338, 7.372], [10.876, 7.307, 2.562], [8.97, 1.618, 4.602], [7.145, 5.438, 3.811], [3.583, 5.653, 8.374], [0.705, 8.953, 0.403], [10.657, 2.823, 6.603], [7.972, 7.207, 5.46], [3.341, 8.547, 8.236]], "Zr": [[2.74, 7.731, 4.296], [6.69, 10.633, 3.41], [2.394, 1.623, 10.629], [10.359, 1.439, 11.321], [3.723, 4.884, 3.329], [1.214, 2.984, 5.802], [1.06, 2.559, 2.234], [0.269, 5.755, 3.453], [7.31, 4.906, 8.233], [6.968, 4.473, 1.913]]}}, "run_times": ["melt and quench on the learned potential PET-MAD-S 1.6 (with VASP's single points, to correct its pressure), 6 runs (99 to 101 atoms): 7,372 to 10,157 s each on 4 vCPUs (AMD EPYC).", "r²SCAN+rVV10 relaxation in VASP, 6 runs (99 to 101 atoms): 615 to 2,028 s each on 16 vCPUs (AMD EPYC, Intel Xeon).", "r²SCAN response to a field in VASP, 4 runs (99 to 101 atoms): 3,178 to 3,756 s each on 16 vCPUs (AMD EPYC).", "r²SCAN+rVV10 force constants in VASP, 4 runs (99 to 101 atoms): 807 to 1,447 s each on 16 vCPUs (AMD EPYC, Intel Xeon).", "r²SCAN+rVV10 elastic constants in VASP, 6 runs (99 to 101 atoms): 1,488 to 4,738 s each on 16 vCPUs (AMD EPYC, Intel Xeon).", "HSE06 levels in VASP, 4 runs (99 to 101 atoms): 368 to 746 s each on 16 vCPUs (AMD EPYC, Intel Xeon).", "r²SCAN optical spectrum in VASP, 4 runs (99 to 101 atoms): 887 to 1,207 s each on 16 vCPUs (AMD EPYC, Intel Xeon)."]}